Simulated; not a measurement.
{"formula": "CsTiSnCl6", "space_group": "C2", "property": "refractive index and optical absorption", "method": {"name": "r²SCAN+U+rVV10 by independent particles, moved to HSE06's gap, without excitons, local fields, phonons or spin–orbit coupling", "program": "dft", "known_error": "We have no test on magnets, and in our tests on 54 other crystals with direct gaps over 1.2 eV, it missed the refractive index measured below the gap by 3% on average."}, "notes": ["In a magnet one shift for all transitions is crude, and those within an ion's own shell, which colour many such crystals, are missing.", "The onsets share the error of HSE06's gap. In our tests on 44 magnetic insulators of 3d metals, HSE06 missed the measured gap, mostly an edge of absorption, by 0.7 eV on average, and was usually too wide.", "Coordinates of k are in the reciprocal axes of the conventional cell.", "The remaining notes are on the crystal's structure and ground state.", "In our tests on five chlorides and bromides, the gap in r²SCAN with a U was up to 1.5 eV too narrow.", "r²SCAN+U+rVV10 can choose the wrong magnetic order, or give one to a crystal that really has none.", "A U can give moments to a compound with one d electron that really has none, as it does the metal SrVO₃, and VO₂, whose ions really pair.", "With a U, an order of the d orbitals can distort a crystal far more than it really does."], "caution": "Some of these results are doubtful; see the notes after them.", "structure": {"cell": {"a": 7.651, "b": 10.739, "c": 7.038, "beta": 93.76}, "sites": [["Cs", "2a", 0, 0, 0], ["Ti", "2b", 0, 0.3372, 0.5], ["Sn", "2b", 0, 0.7007, 0.5], ["Cl", "4c", 0.1436, 0.5088, 0.6869], ["Cl", "4c", 0.1896, 0.1901, 0.6905], ["Cl", "4c", 0.2063, 0.3276, 0.26]], "relaxed_in": "r²SCAN+U+rVV10 (U = 1.4 eV on Ti)", "starting_structure": "a calculated one from the Alexandria database"}, "values": {"refractive_index_at_long_wavelengths": 1.82, "electronic_permittivity": 3.33, "refractive_index_at_589_nm": 1.88, "refractive_index_at_589_nm_by_polarisation": {"nearly perpendicular to the ab plane": 1.82, "along b": 1.84, "at 9° from a": 1.99}, "birefringence_at_long_wavelengths": 0.124, "birefringence_at_589_nm": 0.167, "abbe_number": 15, "onset_of_direct_absorption_at_1_per_μm_eV": 2.8, "onset_above_band_gap_eV": 0.05, "onset_of_direct_absorption_at_10_per_μm_eV": 3.49, "direct_absorption_at_589_nm_per_μm": 0, "efficiency_of_an_ideal_solar_cell_0.5_μm_thick_by_direct_absorption_percent": 4.0}, "ground_state": {"method": "r²SCAN+U+rVV10", "program": "dft", "energy_above_hull_meV_per_atom": 62, "magnetic_order": "ferromagnetic", "kind_of_order_is_decided_in_this_method": false}, "notes_on_the_results": {"notes": ["Every transition is moved up by 0.96 eV, which makes the least direct gap 2.80 eV, as in HSE06. The band gap in HSE06 is 2.75 eV, and without phonons nothing is absorbed between the two.", "The transition across r²SCAN+U+rVV10's least direct gap, at the zone-boundary point k = (0.5, 0.5, 0), is weak: its Kane energy 2|p|²/m is 0.07 eV, as a mean over polarisations. The first transition at that point whose mean Kane energy is 1 eV or more lies 2.70 eV higher.", "Some polarisation reaches 1 per μm at 2.80 eV, but from 3.03 to 3.41 eV none does, and only at 4.26 eV do they all. The first polarisation lies at 3° from a and the last nearly perpendicular to the ab plane, 90° apart. In between, the strongest absorption falls back to 0.00 per μm, at 3.21 eV.", "Up to 10 eV, the mean ε₂, smoothed by 0.1 eV, has 5 peaks, of which the lowest in energy and the most prominent are 0.81 at 3.6 eV, 2.7 at 5.8 eV, 4.1 at 6.6 eV and 4.0 at 7.8 eV.", "Sunlight (AM1.5G) offers 3.5 mA/cm² above the band gap of 2.75 eV, of which a film 500 nm thick on a mirror, with no reflection at its front, absorbs 1.8 by direct transitions. With only the radiative loss of a perfect absorber with that gap, a film's efficiency would be 4.0%.", "A weaker band lies below the main absorption, and the onset at 1 per μm may be either's.", "The remaining notes are on the crystal's structure and ground state.", "The crystal's relaxation moved far from the starting structure.", "The crystal's relaxation began in space group P312 with 9 atoms in the primitive cell, and didn't keep that symmetry.", "The magnetic order is undecided, since the lowest states are too close to rank with confidence."]}, "run_times": {"this_property": ["HSE06 single point with band energies (9 atoms, 24 k-points, bands at 4 k-points, spin-polarised): 55 s on 16 vCPUs (Intel Xeon).", "r²SCAN+U+rVV10 single point with independent-particle optics (9 atoms, 196 k-points, 95 bands, k·p interpolation between the k-points, spin-polarised): 90 s on 16 vCPUs (Intel Xeon).", "r²SCAN+U+rVV10 single point with independent-particle optics (9 atoms, 196 k-points, 1 k-point for the optics, 23 empty bands, spin-polarised): 1.8 min on 16 vCPUs (Intel Xeon).", "Together these used 67 vCPU-minutes."]}}